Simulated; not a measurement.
{"formula": "TlCoZrS3", "space_group": "P2_1/m", "property": "magnetic ordering temperature, exchange couplings and magnons", "method": {"name": "r²SCAN linear response, with a classical Monte Carlo", "program": "The DFT code and UppASD 6.0.2", "known_error": "On insulators it came within a fifth of the measured ordering temperature for 10 of 16 in our first test, but within a quarter for only 3 of 11 in a second, where it gave 0.5 to 5 times the measured one."}, "notes": ["These values belong to the calculated collinear order, which may well not be the real one, and another order would have others.", "The spins are turned slightly, with all the electrons free to relax, and the energy is mapped on E = −Σ J e·e over pairs of unit vectors, so a positive J favours parallel spins.", "The response is on a k-mesh of 60 points, with 252 empty bands and a smearing of 0.05 eV.", "The model leaves out anisotropy, which can hold a collinear order against a small gain.", "The Curie–Weiss temperature is much rougher than an ordering temperature, and can have the wrong sign where couplings compete.", "A coupling's neighbours are the number of such pairs that an atom of its first site has, on average.", "With the same couplings, quantum spins S would have mean-field and Curie–Weiss temperatures (S + 1)/S times as large as these classical ones.", "The values leave out spin–orbit coupling.", "The remaining notes are on the crystal's structure and ground state.", "r²SCAN's large moments can open a gap in a chalcogenide or pnictide of Fe, Co or Ni that is really a metal, as FeSe is, though a real gap may also be over twice as wide.", "r²SCAN can choose the wrong magnetic order, or give one to a crystal that really has none."], "caution": "Some of these results are doubtful; see the notes after them.", "structure": {"cell": {"a": 8.539, "b": 3.687, "c": 9.286, "beta": 112}, "sites": [["Tl", "2e", 0.231, 0.25, 0.2464], ["Co", "2e", 0.0776, 0.25, 0.6093], ["Zr", "2e", 0.6909, 0.25, 0.1632], ["S", "2e", 0.1123, 0.25, 0.8648], ["S", "2e", 0.5329, 0.25, 0.8555], ["S", "2e", 0.7907, 0.25, 0.4542]], "relaxed_in": "r²SCAN", "starting_structure": "a calculated one from the Alexandria database"}, "values": {"neel_temperature_K": null, "mean_field_temperature_K": null, "curie_weiss_temperature_K": -331, "model_keeps_the_order": false, "magnon_bandwidth_meV": null, "mean_spins_with_what_they_induce_μB": {"Co": 1.8}, "chief_couplings": [{"pair": "Co–Co", "distance_Å": 2.69, "neighbours": 2, "spins": "opposed", "J_meV": -35.1}, {"pair": "Co–Co", "distance_Å": 3.69, "neighbours": 2, "spins": "parallel", "J_meV": -10.5}, {"pair": "Co–Co", "distance_Å": 5.87, "neighbours": 2, "spins": "opposed", "J_meV": 3.0}, {"pair": "Co–Co", "distance_Å": 8.3, "neighbours": 2, "spins": "opposed", "J_meV": -0.25}, {"pair": "Co–Co", "distance_Å": 9.99, "neighbours": 2, "spins": "parallel", "J_meV": -0.13}, {"pair": "Co–Co", "distance_Å": 9.99, "neighbours": 4, "spins": "opposed", "J_meV": -0.09}]}, "ground_state": {"method": "r²SCAN", "program": "dft", "energy_above_hull_meV_per_atom": 0, "magnetic_order": "antiferromagnetic"}, "notes_on_the_results": {"notes": ["In this calculation it is an insulator.", "All of one atom's couplings add up to: Co +45.0 meV. In such a sum each counts as positive where it favours this order. The model fades them out between 7 and 14 Å, and each sum is of the faded ones, though the chief couplings are given whole. In the model, parallel spins lie 65 meV per spin above this order, with the structure held.", "Cooled in UppASD, the model ends in a spiral or canted state, 4.4 meV per spin below this order. That gain is 16.3% of the cooled state's energy. In that state the Co–Co pairs at 2.69 Å that are opposed in this order have a mean cosine of −0.67, and the Co–Co pairs at 3.69 Å that are parallel in this order have a mean cosine of −0.10.", "In a classical Monte Carlo (UppASD) the cooled state orders at 18 K, against 208 K in mean field. Since that state isn't the collinear order that was calculated, neither of its temperatures is given as a value. Couplings from small turns may not hold so far from the calculated order, so they suggest only that turning some spins would lower it. In one direction its order has next to no stiffness, since its layers or chains are hardly coupled or since couplings cancel, and a lone layer or chain of such spins never quite orders. So the Monte Carlo's figure is only an estimate: the temperature at which the order spreads across the finite sample that was simulated, or across one of its layers. Whether and where the real crystal orders would depend on its anisotropy and on quantum fluctuations, which are left out.", "The remaining notes are on the crystal's structure and ground state.", "Against the structure on which the magnetic orders were first compared, the lowest one's relaxation strains the crystal by up to 1.3% and shifts atoms by up to 0.11 Å."]}, "run_times": {"this_property": ["r²SCAN single point (24 atoms, 30 k-points, spin-polarised, light settings): 11 s on 16 vCPUs (Intel Xeon).", "r²SCAN single point with exchange couplings (24 atoms, 60 k-points, spin-polarised): 16 min on 32 vCPUs (Intel Xeon).", "UppASD, classical Heisenberg Monte Carlo temperature scan with the model's ground state (4 spins and 160 couplings per cell, supercells of some thousands of spins): 28 s on 16 vCPUs (Intel Xeon).", "Together these used 8.6 vCPU-hours."]}}